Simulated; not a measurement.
{"formula": "BaMg3Rh2", "space_group": "Cmcm", "property": "plasma frequency and Fermi velocity", "method": {"name": "r²SCAN", "program": "The DFT code and BoltzTraP2 26.3.1", "known_error": "In our tests on 28 metals, its plasma frequencies missed the measured ones by 13% in the median and were mostly too high, most of all in the magnets Fe and FeSn, at 1.7 and 2.6 times the measured."}, "notes": ["BoltzTraP2 interpolated the bands from 2420 irreducible k-points. The sums over the Fermi surface are at 300 K, without spin–orbit coupling. The plasma frequency is Drude's, unscreened. All electrons are taken to have one mean free path λ, which isn't calculated. Correlations that make electrons heavier are left out."], "values": {"plasma_frequency_eV": 2.74, "rms_fermi_velocity_1e5_m_per_s": 4.33, "resistivity_times_mean_free_path_1e-16_ohm_m2": 30.8, "lowest_plasma_frequency_eV": 2.41, "highest_plasma_frequency_eV": 3.06, "resistivity_times_mean_free_path_along_best_axis_1e-16_ohm_m2": 25.5, "resistivity_times_mean_free_path_along_worst_axis_1e-16_ohm_m2": 38.3}, "structure": {"cell": {"a": 10.185, "b": 8.697, "c": 5.933}, "sites": [["Ba", "4c", 0, 0.1305, 0.25], ["Mg", "4c", 0, 0.5191, 0.25], ["Mg", "8g", 0.2012, 0.7641, 0.25], ["Rh", "8e", 0.2819, 0, 0]], "relaxed_in": "r²SCAN", "starting_structure": "a calculated one from the Alexandria database"}, "ground_state": {"method": "r²SCAN", "program": "dft", "energy_above_hull_meV_per_atom": 76, "magnetic_order": "none"}, "notes_on_the_results": {"notes": ["The plasma frequency is 3.06 eV along b, 2.72 along c and 2.41 along a, with a root mean square of 2.74. On their own k-mesh, these sums have 0.34 states per eV and atom at the Fermi level.", "The resistivity times λ is 25.5 × 10⁻¹⁶ Ω m² along b, 31.0 along c and 38.3 along a, with a harmonic mean of 30.8."]}, "run_times": {"this_property": ["r²SCAN single point with band energies, 10 runs (12 atoms, 180 k-points): from 9 s (bands at 58 k-points) to 40 s (bands at 1,210 k-points) on 16 vCPUs, summing to 3.5 min.", "BoltzTraP2, band interpolation and Boltzmann transport, 5 runs (12 atoms, 7 bands): from 4 s (58 irreducible k-points) to 45 s (2,420 irreducible k-points) on 4 vCPUs (AMD EPYC), summing to 64 s.", "Together these used 61 vCPU-minutes."]}}